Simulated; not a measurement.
{"formula": "RbH2SI", "space_group": "Pmma", "property": "band gap", "method": {"name": "HSE06, without phonons or spin–orbit coupling, but for the values that name the coupling", "program": "dft", "known_error": "In our tests on crystals other than halides to which it gave 4 to 6 eV, HSE06 missed 14 measured band gaps by 0.4 eV on average, nearly always too narrow, and 28 edges of absorption by as much, either way."}, "notes": ["The change that spin–orbit coupling makes to the gap is from HSE06 made self-consistent with it.", "Coordinates of k are in the reciprocal axes of the conventional cell."], "caution": "The crystal's structure or ground state is in some doubt; see the notes after the results.", "structure": {"cell": {"a": 9.829, "b": 5.34, "c": 5.872}, "sites": [["Rb", "2a", 0, 0, 0], ["H", "4k", 0.25, 0.1852, 0.4207], ["S", "2e", 0.25, 0, 0.579], ["I", "2f", 0.25, 0.5, 0.0545]], "relaxed_in": "r²SCAN+rVV10", "starting_structure": "a calculated one, made by putting other elements into a structure from the Materials Project or the Crystallography Open Database and relaxing it with the learned potential PET-OMat"}, "values": {"band_gap_eV": 4.8, "gap_type": "direct", "valence_top_at": "Γ", "conduction_bottom_at": "Γ", "least_direct_gap_eV": 4.8, "band_gap_with_spin_orbit_eV": 4.56, "least_direct_gap_with_spin_orbit_eV": 4.56}, "ground_state": {"method": "r²SCAN+rVV10", "program": "dft", "energy_above_hull_meV_per_atom": 34, "band_gap_eV": 4.22, "band_gap_with_spin_orbit_eV": 3.99, "magnetic_order": "none"}, "notes_on_the_results": {"notes": ["The valence bands are as high at a point near k = (0.17, 0, 0), to within 0.01 eV.", "The remaining notes are on the crystal's structure and ground state.", "The crystal's relaxation moved far from the starting structure."]}, "run_times": {"this_property": ["HSE06 single point with band energies, 2 runs (10 atoms, 18 k-points): 7 s (bands at 1 k-point) and 9 s (bands at 6 k-points) on 16 vCPUs (Intel Xeon).", "HSE06+SOC single point with band energies (10 atoms, 18 k-points, bands at 1 k-point): 29 s on 16 vCPUs (Intel Xeon).", "Together these used 12 vCPU-minutes."]}}